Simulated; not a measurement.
{"formula": "Ca2AuAs", "space_group": "Fm-3m", "property": "lattice thermal conductivity", "of": {"temperature_K": 300}, "method": {"name": "the phonons' Boltzmann equation with three-phonon, four-phonon and isotope scattering, and wave-like tunnelling between branches, on forces from r²SCAN", "program": "The DFT code, phono3py 4.13 and FourPhonon 1.3, with our own scripts for the force constants", "known_error": "In our test of r²SCAN near 300 K on 7 crystals with such strongly damped phonons, it was typically a factor of 1.4 from the measured value, and mostly too low."}, "notes": ["The crystal is taken as perfectly ordered, and any mixing of its elements on one kind of site, as in a solid solution, would usually lower the conductivity, and greatly if their masses differ widely.", "The conductivity is a mean over directions, for the perfect lattice as it is at 0 K, whether or not that survives to this temperature.", "The force constants were fitted to the forces in 72 randomly displaced supercells, with Born charges found by perturbation theory with r²SCAN.", "The strongest bonds set the cubic forces' share, which says little of a loosely held atom.", "The carriers' medians are weighted by the heat that each mode carries, and that of the free path needn't be the product of the other two. These medians follow whichever modes still carry the heat, so more scattering can raise them.", "Branches are counted from the lowest at each wavevector.", "The phonons' mesh has 3,375 wavevectors, and a listed mode's share of the heat is that of all its equivalent wavevectors together. The modes nearest Γ also stand for the longer waves that the mesh misses, so their shares, and those of the lowest frequencies, depend on the mesh.", "Tunnelling between branches is in the conductivity, and is left out of the shares of the heat and of the medians.", "Wavevectors q are in the reciprocal axes of the conventional cell.", "The values leave out spin–orbit coupling.", "The remaining notes are on the crystal's structure and ground state.", "The ground state's two gaps alone don't show whether spin–orbit coupling has inverted the bands.", "With spin–orbit coupling a gap in r²SCAN is usually too narrow, unless the bands are inverted, so it needn't be nearer the real one than the gap without."], "caution": "Some of these results are doubtful; see the notes after them.", "values": {"conductivity_W_per_m_K": 1.4, "isotopically_pure_conductivity_W_per_m_K": 1.4, "conductivity_in_100_nm_grains_W_per_m_K": 1.1, "frequency_below_which_heat_is_carried_in_100_nm_grains_cm-1": {"50%": 109, "90%": 189}, "percent_of_heat_by_the_lowest_three_branches_in_100_nm_grains": 33, "lattice_thermal_diffusivity_mm2_per_s": 0.81, "isochoric_heat_capacity_MJ_per_m3_K": 1.7, "heat_carriers": {"median_free_path_nm": 3.2, "median_speed_km_per_s": 2.0, "median_lifetime_ps": 2.0, "percent_of_heat_capacity_that_carries_half_the_heat": 3.6}, "frequency_below_which_heat_is_carried_cm-1": {"50%": 92, "90%": 183}, "percent_of_heat_by_frequency_cm-1": {"0 to 25": 35, "25 to 50": 11, "50 to 75": 0, "75 to 100": 9, "100 to 125": 15, "125 to 150": 11, "150 to 175": 6, "175 to 200": 7, "200 to 225": 5, "over 225": 1}, "percent_of_heat_by_branch": {"1": 16, "2": 18, "3": 12, "4": 3, "5": 6, "6": 12, "7 to 12": 34}, "modes_that_carry_the_most_heat": [{"branch": 1, "at": "q = (1/15, 1/15, 1/15)", "equivalent_wavevectors": 8, "frequency_cm-1": 13, "speed_km_per_s": 2.3, "lifetime_ps": 78, "percent_of_heat": 6.3}, {"branch": 2, "at": "q = (1/15, 1/15, 1/15)", "equivalent_wavevectors": 8, "frequency_cm-1": 13, "speed_km_per_s": 2.3, "lifetime_ps": 78, "percent_of_heat": 6.3}, {"branch": 3, "at": "q = (1/15, 1/15, 1/15)", "equivalent_wavevectors": 8, "frequency_cm-1": 19, "speed_km_per_s": 3.4, "lifetime_ps": 28, "percent_of_heat": 5.1}, {"branch": 3, "at": "q = (2/15, 0, 0)", "equivalent_wavevectors": 6, "frequency_cm-1": 25, "speed_km_per_s": 3.4, "lifetime_ps": 31, "percent_of_heat": 3.9}, {"branch": 2, "at": "q = (2/15, 2/15, 0)", "equivalent_wavevectors": 12, "frequency_cm-1": 21, "speed_km_per_s": 1.9, "lifetime_ps": 51, "percent_of_heat": 3.4}, {"branch": 2, "at": "q = (1/5, 1/15, 1/15)", "equivalent_wavevectors": 24, "frequency_cm-1": 21, "speed_km_per_s": 1.8, "lifetime_ps": 19, "percent_of_heat": 2.1}, {"branch": 1, "at": "q = (1/5, 1/15, 1/15)", "equivalent_wavevectors": 24, "frequency_cm-1": 20, "speed_km_per_s": 1.8, "lifetime_ps": 18, "percent_of_heat": 1.9}, {"branch": 3, "at": "q = (2/15, 2/15, 0)", "equivalent_wavevectors": 12, "frequency_cm-1": 31, "speed_km_per_s": 2.7, "lifetime_ps": 10, "percent_of_heat": 1.4}], "heat_capacity_weighted_anharmonic_linewidth_percent_of_frequency": 6.8, "cubic_forces_at_classical_thermal_displacements_percent_of_harmonic": 24, "four_phonon_percent_of_heat_carrying_phonons_scattering": 14, "tunnelling_percent_of_conductivity": 13}, "structure": {"cell": {"a": 7.224}, "sites": [["Ca", "8c", 0.25, 0.25, 0.25], ["Au", "4a", 0, 0, 0], ["As", "4b", 0.5, 0.5, 0.5]], "relaxed_in": "r²SCAN", "starting_structure": "a calculated one from the Open Quantum Materials Database"}, "ground_state": {"method": "r²SCAN", "program": "dft", "energy_above_hull_meV_per_atom": 57, "magnetic_order": "none"}, "notes_on_the_results": {"notes": ["The conductivity would be 16% higher without four-phonon scattering, and 1% lower in the relaxation-time approximation.", "Our own correction for the longest sound waves, which phono3py's mesh samples poorly, gives 10% of the conductivity.", "The grains' walls are taken to scatter every phonon. The conductivity in grains includes 0.18 W/(m K) of tunnelling, which was calculated again with the walls' scattering added to the modes' widths.", "Tunnelling isn't calculated again for the mean values without four-phonon scattering and with one isotope of each element, but is held at 0.18 W/(m K).", "By the fitted force constants, the lowest optical mode at Γ is 68 cm⁻¹, with 45% of its kinetic energy on As, 42% on Au and 13% on Ca; and the lowest mode of the waves that double the cell, at L, is 38 cm⁻¹, moving the atoms mostly across the wavevector, with 96% of its kinetic energy on Au. Under 40 cm⁻¹ the fit can be off by tens of cm⁻¹, and can hide a weak instability. A mode can be low because its atoms are heavy, so these shares needn't show which atom is held most loosely.", "At 300 K its phonons are strongly damped. Heat then also shifts their frequencies, which is left out, and can change the value by a third or more.", "A separate calculation of its harmonic spectrum, by frozen waves, found no imaginary mode at its own wavevectors.", "The remaining notes are on the crystal's structure and ground state.", "In r²SCAN, a gap as narrow as this crystal's is often half the real one, or less."]}, "run_times": {"this_property": ["Drawing of randomly displaced supercells: 1 s on 4 vCPUs (Intel Xeon).", "r²SCAN single point, 12 runs: from 22 s (32 atoms, 8 k-points) to 33 s (16 atoms, 45 k-points) on 4 vCPUs (AMD EPYC), summing to 5.9 min.", "r²SCAN single point, 64 runs: from 9 s (20 atoms, 36 k-points) to 31 s (32 atoms, 30 k-points) on 16 vCPUs, summing to 20 min.", "r²SCAN DFPT permittivity and Born charges with their ground state (4 atoms, 432 k-points, 2,000-point k-mesh for the density and further k-points of its own for the field's response): 88 s on 4 vCPUs (AMD EPYC).", "phono3py and FourPhonon, phonon Boltzmann transport with three-phonon scattering and randomly sampled four-phonon processes, after a fit of force constants to given forces (4 atoms, 3,375 three-phonon q-points): 86 s on 16 vCPUs (AMD EPYC).", "Together these used 6.1 vCPU-hours."]}}